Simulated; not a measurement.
{"formula": "FeSe", "space_group": "P4/nmm", "property": "vacancy", "of": {"defect": "Se vacancy", "charge": 0}, "method": {"name": "r²SCAN+rVV10 supercell, relaxed in a fixed cell", "program": "dft", "known_error": "In 25 pure metals the vacancy's energy was 0.3 eV from the measured one on average and up to 1.1 eV off, and five vacancies other than O's in compounds with a gap were 0.2 to 1.1 eV too low; no alloy or metallic compound was checked, and of magnetic compounds only two oxides, whose O vacancies were 0.3 and 0.9 eV too high."}, "notes": ["It is in an antiferromagnetic supercell of 64 atoms that repeats every 11.3 Å.", "In the compound the chemical potential of Se is at most its element's, and wherever it is lower, the vacancy costs less by as much.", "Only the neutral defect was calculated, though in a crystal with a gap a charged one may cost less.", "The remaining notes are on the crystal's structure and ground state.", "In square sheets of Fe in tetrahedra, r²SCAN gives moments that are too large, and often a gap. Real crystals with such sheets are mostly metals, with smaller moments or, as in FeSe and LiFeAs, no magnetic order.", "r²SCAN+rVV10 can choose the wrong magnetic order, or give one to a crystal that really has none."], "caution": "The crystal's structure or ground state is in some doubt; see the notes after the results.", "values": {"formation_energy_with_its_atom_put_in_its_element_eV": 3.7, "the_same_with_no_atom_moved_eV": 3.9, "element_as": "trigonal Se (space group P3_121)", "change_of_net_moment_muB": 0.0}, "structure": {"origin_choice": 2, "cell": {"a": 3.91, "c": 5.496}, "sites": [["Fe", "2a", 0.75, 0.25, 0], ["Se", "2c", 0.25, 0.25, 0.2609]], "relaxed_in": "r²SCAN+rVV10", "starting_structure": "a measured one from the Crystallography Open Database"}, "ground_state": {"method": "r²SCAN+rVV10", "program": "dft", "energy_above_hull_meV_per_atom": 0, "magnetic_order": "antiferromagnetic"}, "notes_on_the_results": {"notes": ["Relaxing moves the nearest atoms: 4 Fe by between 0.21 Å inwards and 0.23 Å outwards. The only distance that shortens by 0.4 Å or more, to under 3.6 Å, is Fe–Fe, from 3.91 to 3.35 Å.", "The crystal's gap in r²SCAN+rVV10 is 0.62 eV, and the vacancy leaves no level deep in it, and no free electrons or holes. Its filled levels lie in the valence band or near it, so any electrons that it frees lie that low, which doesn't rule out a deep donor.", "A learned potential (PET-OMat) gave DFT its first guess. It also pushed the atoms around this vacancy to look for other minima, and the lowest that it reached in that way led DFT to the form that counts. Such a search can miss a still lower one. Also relaxed: the same site from its first guess, 0.05 eV higher (its largest move is Se's 0.12 Å).", "The remaining notes are on the crystal's structure and ground state.", "Its volume ends 7% larger than in the measured structure from which it began, which is beyond the usual error.", "Only estimates put some other structures of this formula higher, so one may still be lower. They rest partly on a stored DFT result in the DFT code's r²SCAN, shifted by a fit to the scale of the DFT code's r²SCAN+rVV10, and partly on structures that a learned potential relaxed, and DFT didn't.", "In its magnetic order, a distortion strains the crystal by up to 2.6%, which is averaged out in the structure that is given."]}, "run_times": {"this_property": ["The learned potential PET-OMat, relaxations of a supercell with a vacancy (63 atoms, 1 defect position): 38 s on 16 vCPUs (AMD EPYC).", "r²SCAN+rVV10 relaxation in a fixed cell, 3 runs (2×2×2 k-mesh, spin-polarised): from 89 s (63 atoms, 5 steps) to 5.7 min (63 atoms, 6 steps) on 16 vCPUs, summing to 9.0 min.", "r²SCAN+rVV10 single point, 4 runs (spin-polarised): from 5 s (8 atoms, 256 k-points) to 2.8 min (63 atoms, 32 k-points) on 16 vCPUs (AMD EPYC), summing to 6.6 min.", "r²SCAN+rVV10 single point (8 atoms, 64 k-points, spin-polarised): 54 s on 4 vCPUs (Intel Xeon).", "Together these used 4.4 vCPU-hours.", "Its runs, timed or not, include those on the perfect crystal, but not any shared ones behind its element's energy."]}}